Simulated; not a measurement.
{"step": "CH3CH* → CH3C* + H*", "face": "NbSi₂(10-12)", "about": "Part of a network of reactions for the thermal atomic layer deposition of NbSi2 on itself. The slab was cut from the crystal at rev-vdW-DF2's lattice (a = 4.810, c = 6.607 Å), and is 7.6 Å thick, with its lowest 52% of atoms held and Si outermost. In rev-vdW-DF2 it had the lowest surface energy, by only 1 to 3%, of 24 endings of 6 low-index faces that aren't polar, each in its smallest cell, at chemical potentials midway between those of the film's equilibria with its two neighbouring solids. In rev-vdW-DF2's tests of this slab with Cl, CO and an adatom, a finer k-mesh than the energies' moved an energy of adsorption by up to 0.006 eV (0.5%), a wider cell (where the site was the same) by 0.01 eV (1.0%), and more held layers by 0.03 eV (2.5%), where the percentages are of those energies' mean size.", "method": "Plane-wave PAW DFT in our DFT code. rev-vdW-DF2 made the structures and vibrations, from starts that learned potentials proposed, and r²SCAN+rVV10, optB88-vdW and RPBE are single points on those structures. optB88-vdW is close kin to rev-vdW-DF2, so their agreement shows little, and RPBE has no dispersion, so it binds large fragments too weakly. A star marks what is adsorbed. Each fragment is alone in its cell on a clean face, where a film that grows is crowded and rough. Energies are electronic, with no zero-point energy unless they say so. The slab is Nb27Si60, with its lowest 45 atoms held, in a cell of 1.53 nm² by 25 Å, with a dipole correction. Its k-mesh is 2×2 shifted for structures and 3×3 shifted for energies, which are extrapolated from a Gaussian smearing of 0.2 eV. Each energy had a search for lower electronic states. rev-vdW-DF2's also tested for a magnet, and the other methods have spin only where it found one. Wavenumbers are with the slab held still, so by the reduced mass the stretch of a bond to one of its atoms is too low, by up to about half where that atom is much the lighter. Reactants and products are each at their lowest found, and apart, from runs that aren't among those timed here. Atoms count as bonded within 1.22 times the sum of their covalent radii plus 0.1 Å, and hollows of different stacking aren't told apart.", "search": "The learned potential PET-MAD began 18 scans and 40 guesses with the bonds half made, and refined the lowest, which it also tried at 24 other places. Another learned potential climbed from 32 copies of the lowest tops. DFT tried 3 of the lowest paths, and a lower one may exist. Moves between sites and conformers are taken to be faster than the step. One calculator jumped between all these structures, which is the likely cause of any warning on its trajectory's energy.", "known_errors": ["Against 15 barriers of small molecules on Ru, Rh, Ir and NiAl, derived from measurements (three are those of functionals that match molecular beams, one of them RPBE), the mean absolute error was 0.41 eV (46% of the mean size) in rev-vdW-DF2, 0.50 (55%) in r²SCAN+rVV10, 0.35 (39%) in optB88-vdW and 0.16 (18%) in RPBE. On average rev-vdW-DF2 put the 7 from the gas 0.56 eV (77%) too low, the 5 splittings on the surface 0.29 eV (31%) too low and the 3 recombinations 0.28 eV (22%) too high. In rev-vdW-DF2, 29 differences between them of over 0.2 eV (0.87 on average) were 58% off, and 86% had the right sign. So rev-vdW-DF2 missed our pass mark (0.2 eV and 25%, with differences under 50% off and 85% right in sign). RPBE met it. Trends between faces are barely tested. No measured case had a halogen, a precursor or a large ligand, or was on Mo or a silicide.", "A random 162 steps were searched again on PET-MAD alone, about three times as hard and from another seed. In rev-vdW-DF2 its top was over 0.1 eV lower (about 14% of a typical barrier) in 24, and that much higher in 11. Only 10 of the lower ones were converged saddles that lead to the products, and those were at most 0.5 eV lower.", "As a test of the program alone, VASP made r²SCAN+rVV10 single points on the same structures for 1099 steps of smaller fragments without spin. Its barriers differed from our DFT code's by a mean 0.004 eV (0.6% of their mean size), and by at most 0.03."], "outcome": "The top is a saddle that was converged on DFT's forces, with a negative curvature along its mode. DFT relaxations from its two sides gave the structures before and after it. Those could stop at 0.05 eV/Å, so either may be a shelf and no true minimum.", "top_above_the_reactants_eV": {"rev-vdW-DF2": 0.48, "r²SCAN+rVV10": 0.57, "optB88-vdW": 0.53, "RPBE": 0.57, "range": "0.09 eV, 17% of their mean size (0.09 eV without RPBE)"}, "reaction_energy_eV": {"rev-vdW-DF2": -0.2, "r²SCAN+rVV10": -0.22, "optB88-vdW": -0.2, "RPBE": -0.12, "range": "0.10 eV, 54% of their mean size (0.02 eV without RPBE)", "signs": "agree"}, "rates": {"about": "By transition-state theory, at kT/h over the highest in free energy of the top and the two sides, with no tunnelling, diffusion or count of equivalent paths. Where two fragments meet, a constant is per site, and is to be multiplied by both coverages. The adsorbate's atoms vibrate harmonically on a rigid slab, with imaginary modes and those under 50 cm⁻¹ raised to that, which understates the entropy of what is loosely bound.", "°C": [200, 300, 400], "forward": {"rev-vdW-DF2_zero_point_change_to_the_top_eV": -0.14, "rev-vdW-DF2_prefactor_over_the_top_at_300_°C_per_s": "6.7e+12", "log10_rate_constant_per_s": {"rev-vdW-DF2": [9.1, 9.8, 10.3], "r²SCAN+rVV10": [8.2, 9.1, 9.7], "optB88-vdW": [8.6, 9.4, 10.0], "RPBE": [8.2, 9.1, 9.7], "range": [0.9, 0.7, 0.6], "range_without_RPBE": [0.9, 0.7, 0.6]}}, "backward": {"rev-vdW-DF2_zero_point_change_to_the_top_eV": -0.04, "rev-vdW-DF2_prefactor_over_the_top_at_300_°C_per_s": "8.5e+12", "log10_rate_constant_per_s": {"rev-vdW-DF2": [6.0, 7.3, 8.1], "r²SCAN+rVV10": [4.9, 6.3, 7.3], "optB88-vdW": [5.6, 6.9, 7.8], "RPBE": [5.9, 7.2, 8.1], "range": [1.1, 1.0, 0.8], "range_without_RPBE": [1.1, 1.0, 0.8]}}}, "in_rev-vdW-DF2": {"apart": {"CH3CH*": "C to 1 Nb and 2 Si; H to 1 Nb", "CH3C*": "C to 1 Nb and 2 Si", "H*": "H to 1 Nb and 1 Si"}, "along_the_path": {"before": {"eV_against_the_top_on_the_structures_mesh": -0.47, "parting_C1–H2_Å": 1.15, "bonded": "C to 1 Nb and 2 Si; H to 1 Nb"}, "top": {"eV_against_the_top_on_the_structures_mesh": 0.0, "parting_C1–H2_Å": 1.61, "bonded": "C to 1 Nb and 2 Si; H to 1 Nb"}, "after": {"eV_against_the_top_on_the_structures_mesh": -0.35, "parting_C1–H2_Å": 2.3, "bonded": "C to 1 Nb and 2 Si; H to 2 Nb"}}, "at_the_top": {"bonds_to_the_slab_Å": {"C1–Si(s)": [1.87, 1.94], "C1–Nb(s)": [2.36], "H2–Nb(s)": [1.88]}, "own_bonds_Å": {"C1–C3": 1.53, "C3–H4": 1.1, "C3–H5": 1.1, "C3–H6": 1.1}, "bader_charge_e": -1.62, "bader_charges_e": {"C1": -1.51, "H2": -0.18, "C3": 0.04, "H4": 0.01, "H5": 0.01, "H6": 0.01}, "work_function_eV": {"clean": 4.98, "with_it": 4.78}, "d_band_centre_of_the_bonded_atoms_when_clean_eV": 0.59, "largest_move_of_a_slab_atom_Å": 0.53, "wavenumbers_cm-1": "1011i 153 180 199 337 434 545 663 1001 1025 1041 1353 1426 1429 1536 2908 2968 2992", "structure_Å": "C1 0.00 0.00 0.36; H2 1.06 -1.07 -0.21; C3 0.44 -0.24 1.80; H4 1.54 -0.29 1.88; H5 0.09 0.57 2.46; H6 0.03 -1.19 2.18; Nb(s) -0.21 -1.36 -1.57; Si(s) 0.69 1.43 -0.64; Si(s) -1.91 -0.06 0.06"}}, "run_times": ["a search for a fragment's poses with the learned potential PET-MAD (93 atoms): 201 s on 16 vCPUs (Intel Xeon).", "a search for a step's saddles with the learned potential PET-MAD (93 atoms): 589 s on 16 vCPUs (AMD EPYC).", "rev-vdW-DF2 search for a saddle and its ends in our DFT code, with the learned potential PET-MAD choosing the steps (93 atoms): 1,109 s on 16 vCPUs (Intel Xeon).", "rev-vdW-DF2 relaxation of a slab in our DFT code (87 atoms): 33 s on 16 vCPUs (AMD EPYC).", "rev-vdW-DF2 single point on a slab in our DFT code, with a search for lower electronic states, 3 runs (87 to 93 atoms): 16 to 339 s each on 16 vCPUs (AMD EPYC, Intel Xeon).", "r²SCAN+rVV10 single point on a slab in our DFT code, with a search for lower electronic states, 2 runs (87 to 93 atoms): 89 to 277 s each on 16 vCPUs (AMD EPYC, Intel Xeon).", "optB88-vdW single point on a slab in our DFT code, with a search for lower electronic states, 2 runs (87 to 93 atoms): 48 to 452 s each on 16 vCPUs (AMD EPYC, Intel Xeon).", "RPBE single point on a slab in our DFT code, with a search for lower electronic states, 2 runs (87 to 93 atoms): 24 to 45 s each on 16 vCPUs (AMD EPYC).", "searches for saddles and their ends with a learned potential, and not DFT (93 atoms): 8 s on one shared H100.", "rev-vdW-DF2 force constants of an adsorbate by finite differences in our DFT code (93 atoms): 475 s on 16 vCPUs (AMD EPYC)."]}